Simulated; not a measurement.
{"material": "amorphous B₀.₇In₀.₃O₁.₅ on GaN", "family": "amorphous insulators on GaN and silicon carbide", "design": {"channel": "GaN", "host": "B", "guest": "In", "share": 0.3, "nitrogen": 0}, "what": "one periodic stack of amorphous B₀.₇In₀.₃O₁.₅ and GaN(0001), with two interfaces", "formula": "Ga120In16B38H18N120O90", "method": "Quenched from the melt with the learned potential PET-MAD, and partly relaxed in r²SCAN with the channel's inner planes held. The barriers use this stack's line-up, HSE06 edges for the channel, and dielectric-dependent PBE0 edges for the vibrating glass. The channel is two mirrored halves, whose backs are capped with hydrogen and face each other across a gap.", "check_against_measurements": {"summary": "Barriers for holes were compared with 18 photoemission values from three groups, mostly of simple oxides on GaN. A change of insulator within one group's values was 0.63 eV off, against 1.03 eV for predicting no change, but among the metal oxides alone it was hardly better than predicting no change. Barriers for electrons failed the same check (1.6 eV off, no better than no change), and oxynitrides, the interface's own dipole and the other properties are unchecked.", "properties": {"barrier for holes": {"bar": "missed, with an error in a change of 0.63 eV, where 0.5 was allowed and predicting no change gives 1.03", "least_change_taken_as_resolved": "0.65 eV"}}, "failed": {"barrier for electrons": "an error in a change of 1.63 eV, against a bar of 0.50 and 1.60 for predicting no change"}}, "known_limit": "Against 12 measured cases on GaN and SiC, ten of this method's conduction edges were within about 0.8 eV, as often high as low. MgO's was about 3 eV too low, and that of an oxide of Al and Ti 1.5 eV too high. So a change in the barrier for electrons between insulators was no better than predicting none.", "caveats": ["By our own rule, a cell is partly crystallised if its cations' strongest Bragg peak is over half a perfect crystal's. Glassy ones have 0.15 to 0.4 of it, and some lie between.", "The hybrid's gaps of these glasses can miss those of real films by about 2 eV either way. Silica's is 9.9 eV against a measured 8.9 (Afanas'ev and Stesmans, 2000), and MgO's barriers on GaN are 2.3 eV for holes and 0.1 for electrons, against a measured 1.2 and 2.8 (Supardan and colleagues, 2019)."], "quench_ps": 14.1, "partly_crystallised": false, "strongest_bragg_peak_of_the_cations": 0.161, "barriers_ev": {"electrons": 1.252, "holes": 1.941}, "r2scan_gap_at_one_k_point_ev": 2.3, "largest_force_left_ev_angstrom": 0.114, "structure_from_learned_potential": {"lattice_angstrom": [[9.567, 5.524, 0.0], [-9.567, 5.524, 0.0], [0.0, 0.0, 47.335]], "sites_fractional": [["Ga", 0.9957, 0.4988, 0.5924], ["Ga", 0.159, 0.83, 0.5919], ["Ga", 0.9904, 0.9944, 0.5943], ["Ga", 0.157, 0.3285, 0.5952], ["Ga", 0.3275, 0.668, 0.5923], ["Ga", 0.3367, 0.1692, 0.5912], ["Ga", 0.4983, 0.498, 0.5899], ["Ga", 0.668, 0.8352, 0.5905], ["Ga", 0.4958, 0.0039, 0.5937], ["Ga", 0.6719, 0.3382, 0.5905], ["Ga", 0.8356, 0.6678, 0.5919], ["Ga", 0.8372, 0.1689, 0.594], ["N", 0.1631, 0.6659, 0.5784], ["N", 0.3279, 0.9985, 0.5792], ["N", 0.1644, 0.1633, 0.5813], ["N", 0.3275, 0.4969, 0.5804], ["N", 0.4993, 0.8371, 0.58], ["N", 0.5012, 0.3338, 0.5776], ["N", 0.6654, 0.6653, 0.5788], ["N", 0.8314, 0.0018, 0.5784], ["N", 0.6674, 0.1657, 0.5801], ["N", 0.8354, 0.5039, 0.5772], ["N", 0.9981, 0.8368, 0.5781], ["N", 0.999, 0.3342, 0.5787], ["Ga", 0.1657, 0.6662, 0.5377], ["Ga", 0.3324, 0.9993, 0.5378], ["Ga", 0.1656, 0.1659, 0.5389], ["Ga", 0.3311, 0.499, 0.5384], ["Ga", 0.4998, 0.8343, 0.5382], ["Ga", 0.5005, 0.3332, 0.5369], ["Ga", 0.6673, 0.6665, 0.5375], ["Ga", 0.8339, 0.001, 0.5377], ["Ga", 0.6675, 0.166, 0.5385], ["Ga", 0.8345, 0.501, 0.5371], ["Ga", 1.0, 0.8344, 0.5377], ["Ga", 0.9999, 0.3335, 0.5381], ["N", 0.0, 0.5, 0.5244], ["N", 0.1667, 0.8333, 0.5244], ["N", 0.0, 0.0, 0.5244], ["N", 0.1667, 0.3333, 0.5244], ["N", 0.3333, 0.6667, 0.5244], ["N", 0.3333, 0.1667, 0.5244], ["N", 0.5, 0.5, 0.5244], ["N", 0.6667, 0.8333, 0.5244], ["N", 0.5, 0.0, 0.5244], ["N", 0.6667, 0.3333, 0.5244], ["N", 0.8333, 0.6667, 0.5244], ["N", 0.8333, 0.1667, 0.5244], ["Ga", 0.0, 0.5, 0.483], ["Ga", 0.1667, 0.8333, 0.483], ["Ga", 0.0, 0.0, 0.483], ["Ga", 0.1667, 0.3333, 0.483], ["Ga", 0.3333, 0.6667, 0.483], ["Ga", 0.3333, 0.1667, 0.483], ["Ga", 0.5, 0.5, 0.483], ["Ga", 0.6667, 0.8333, 0.483], ["Ga", 0.5, 0.0, 0.483], ["Ga", 0.6667, 0.3333, 0.483], ["Ga", 0.8333, 0.6667, 0.483], ["Ga", 0.8333, 0.1667, 0.483], ["N", 0.1667, 0.6667, 0.4695], ["N", 0.3333, 1.0, 0.4695], ["N", 0.1667, 0.1667, 0.4695], ["N", 0.3333, 0.5, 0.4695], ["N", 0.5, 0.8333, 0.4695], ["N", 0.5, 0.3333, 0.4695], ["N", 0.6667, 0.6667, 0.4695], ["N", 0.8333, 1.0, 0.4695], ["N", 0.6667, 0.1667, 0.4695], ["N", 0.8333, 0.5, 0.4695], ["N", 0.0, 0.8333, 0.4695], ["N", 1.0, 0.3333, 0.4695], ["Ga", 0.1667, 0.6667, 0.4281], ["Ga", 0.3333, 1.0, 0.4281], ["Ga", 0.1667, 0.1667, 0.4281], ["Ga", 0.3333, 0.5, 0.4281], ["Ga", 0.5, 0.8333, 0.4281], ["Ga", 0.5, 0.3333, 0.4281], ["Ga", 0.6667, 0.6667, 0.4281], ["Ga", 0.8333, 1.0, 0.4281], ["Ga", 0.6667, 0.1667, 0.4281], ["Ga", 0.8333, 0.5, 0.4281], ["Ga", 0.0, 0.8333, 0.4281], ["Ga", 1.0, 0.3333, 0.4281], ["N", 0.0, 0.5, 0.4146], ["N", 0.1667, 0.8333, 0.4146], ["N", 0.0, 0.0, 0.4146], ["N", 0.1667, 0.3333, 0.4146], ["N", 0.3333, 0.6667, 0.4146], ["N", 0.3333, 0.1667, 0.4146], ["N", 0.5, 0.5, 0.4146], ["N", 0.6667, 0.8333, 0.4146], ["N", 0.5, 0.0, 0.4146], ["N", 0.6667, 0.3333, 0.4146], ["N", 0.8333, 0.6667, 0.4146], ["N", 0.8333, 0.1667, 0.4146], ["Ga", 0.0, 0.5, 0.3733], ["Ga", 0.1667, 0.8333, 0.3733], ["Ga", 0.0, 0.0, 0.3733], ["Ga", 0.1667, 0.3333, 0.3733], ["Ga", 0.3333, 0.6667, 0.3733], ["Ga", 0.3333, 0.1667, 0.3733], ["Ga", 0.5, 0.5, 0.3733], ["Ga", 0.6667, 0.8333, 0.3733], ["Ga", 0.5, 0.0, 0.3733], ["Ga", 0.6667, 0.3333, 0.3733], ["Ga", 0.8333, 0.6667, 0.3733], ["Ga", 0.8333, 0.1667, 0.3733], ["N", 0.1667, 0.6667, 0.3597], ["N", 0.3333, 1.0, 0.3597], ["N", 0.1667, 0.1667, 0.3597], ["N", 0.3333, 0.5, 0.3597], ["N", 0.5, 0.8333, 0.3597], ["N", 0.5, 0.3333, 0.3597], ["N", 0.6667, 0.6667, 0.3597], ["N", 0.8333, 1.0, 0.3597], ["N", 0.6667, 0.1667, 0.3597], ["N", 0.8333, 0.5, 0.3597], ["N", 0.0, 0.8333, 0.3597], ["N", 1.0, 0.3333, 0.3597], ["H", 0.3333, 1.0, 0.3382], ["H", 0.1667, 0.1667, 0.3382], ["H", 0.3333, 0.5, 0.3382], ["H", 0.5, 0.8333, 0.3382], ["H", 0.6667, 0.6667, 0.3382], ["H", 0.6667, 0.1667, 0.3382], ["H", 0.8333, 0.5, 0.3382], ["H", 0.0, 0.8333, 0.3382], ["H", 1.0, 0.3333, 0.3382], ["Ga", 0.9974, 0.4957, 0.9995], ["Ga", 0.1696, 0.8347, 0.0015], ["Ga", 0.0079, 0.0037, 0.0014], ["Ga", 0.1721, 0.3388, 0.0008], ["Ga", 0.3452, 0.6728, 0.9995], ["Ga", 0.3354, 0.169, 0.9986], ["Ga", 0.4941, 0.4958, 0.9979], ["Ga", 0.6648, 0.8361, 0.0015], ["Ga", 0.4973, 0.0061, 0.9978], ["Ga", 0.6608, 0.3292, 1.0], ["Ga", 0.8292, 0.6636, 0.9986], ["Ga", 0.8383, 0.1734, 0.0025], ["N", 0.169, 0.6636, 0.0121], ["N", 0.3343, 0.0049, 0.014], ["N", 0.1696, 0.17, 0.014], ["N", 0.3374, 0.5056, 0.0142], ["N", 0.5027, 0.8425, 0.0142], ["N", 0.4965, 0.3354, 0.014], ["N", 0.6626, 0.6659, 0.012], ["N", 0.8378, 0.0018, 0.0126], ["N", 0.6675, 0.164, 0.0137], ["N", 0.8303, 0.4983, 0.0129], ["N", 0.998, 0.831, 0.0127], ["N", 0.0052, 0.3362, 0.0148], ["Ga", 0.1674, 0.6654, 0.0541], ["Ga", 0.3346, 0.0018, 0.0547], ["Ga", 0.1682, 0.1678, 0.0549], ["Ga", 0.3347, 0.5012, 0.0547], ["Ga", 0.4998, 0.835, 0.0548], ["Ga", 0.499, 0.3337, 0.0546], ["Ga", 0.6652, 0.6653, 0.054], ["Ga", 0.834, 0.0003, 0.0548], ["Ga", 0.6656, 0.1656, 0.0547], ["Ga", 0.8326, 0.4994, 0.0543], ["Ga", 0.9993, 0.8323, 0.0546], ["Ga", 0.0015, 0.3343, 0.0554], ["N", 0.0, 0.5, 0.0684], ["N", 0.1667, 0.8333, 0.0684], ["N", 0.0, 0.0, 0.0684], ["N", 0.1667, 0.3333, 0.0684], ["N", 0.3333, 0.6667, 0.0684], ["N", 0.3333, 0.1667, 0.0684], ["N", 0.5, 0.5, 0.0684], ["N", 0.6667, 0.8333, 0.0684], ["N", 0.5, 0.0, 0.0684], ["N", 0.6667, 0.3333, 0.0684], ["N", 0.8333, 0.6667, 0.0684], ["N", 0.8333, 0.1667, 0.0684], ["Ga", 0.0, 0.5, 0.1097], ["Ga", 0.1667, 0.8333, 0.1097], ["Ga", 0.0, 0.0, 0.1097], ["Ga", 0.1667, 0.3333, 0.1097], ["Ga", 0.3333, 0.6667, 0.1097], ["Ga", 0.3333, 0.1667, 0.1097], ["Ga", 0.5, 0.5, 0.1097], ["Ga", 0.6667, 0.8333, 0.1097], ["Ga", 0.5, 0.0, 0.1097], ["Ga", 0.6667, 0.3333, 0.1097], ["Ga", 0.8333, 0.6667, 0.1097], ["Ga", 0.8333, 0.1667, 0.1097], ["N", 0.1667, 0.6667, 0.1233], ["N", 0.3333, 1.0, 0.1233], ["N", 0.1667, 0.1667, 0.1233], ["N", 0.3333, 0.5, 0.1233], ["N", 0.5, 0.8333, 0.1233], ["N", 0.5, 0.3333, 0.1233], ["N", 0.6667, 0.6667, 0.1233], ["N", 0.8333, 1.0, 0.1233], ["N", 0.6667, 0.1667, 0.1233], ["N", 0.8333, 0.5, 0.1233], ["N", 0.0, 0.8333, 0.1233], ["N", 1.0, 0.3333, 0.1233], ["Ga", 0.1667, 0.6667, 0.1646], ["Ga", 0.3333, 1.0, 0.1646], ["Ga", 0.1667, 0.1667, 0.1646], ["Ga", 0.3333, 0.5, 0.1646], ["Ga", 0.5, 0.8333, 0.1646], ["Ga", 0.5, 0.3333, 0.1646], ["Ga", 0.6667, 0.6667, 0.1646], ["Ga", 0.8333, 1.0, 0.1646], ["Ga", 0.6667, 0.1667, 0.1646], ["Ga", 0.8333, 0.5, 0.1646], ["Ga", 0.0, 0.8333, 0.1646], ["Ga", 1.0, 0.3333, 0.1646], ["N", 0.0, 0.5, 0.1781], ["N", 0.1667, 0.8333, 0.1781], ["N", 0.0, 0.0, 0.1781], ["N", 0.1667, 0.3333, 0.1781], ["N", 0.3333, 0.6667, 0.1781], ["N", 0.3333, 0.1667, 0.1781], ["N", 0.5, 0.5, 0.1781], ["N", 0.6667, 0.8333, 0.1781], ["N", 0.5, 0.0, 0.1781], ["N", 0.6667, 0.3333, 0.1781], ["N", 0.8333, 0.6667, 0.1781], ["N", 0.8333, 0.1667, 0.1781], ["Ga", 0.0, 0.5, 0.2195], ["Ga", 0.1667, 0.8333, 0.2195], ["Ga", 0.0, 0.0, 0.2195], ["Ga", 0.1667, 0.3333, 0.2195], ["Ga", 0.3333, 0.6667, 0.2195], ["Ga", 0.3333, 0.1667, 0.2195], ["Ga", 0.5, 0.5, 0.2195], ["Ga", 0.6667, 0.8333, 0.2195], ["Ga", 0.5, 0.0, 0.2195], ["Ga", 0.6667, 0.3333, 0.2195], ["Ga", 0.8333, 0.6667, 0.2195], ["Ga", 0.8333, 0.1667, 0.2195], ["N", 0.1667, 0.6667, 0.233], ["N", 0.3333, 1.0, 0.233], ["N", 0.1667, 0.1667, 0.233], ["N", 0.3333, 0.5, 0.233], ["N", 0.5, 0.8333, 0.233], ["N", 0.5, 0.3333, 0.233], ["N", 0.6667, 0.6667, 0.233], ["N", 0.8333, 1.0, 0.233], ["N", 0.6667, 0.1667, 0.233], ["N", 0.8333, 0.5, 0.233], ["N", 0.0, 0.8333, 0.233], ["N", 1.0, 0.3333, 0.233], ["H", 0.3333, 1.0, 0.2545], ["H", 0.1667, 0.1667, 0.2545], ["H", 0.3333, 0.5, 0.2545], ["H", 0.5, 0.8333, 0.2545], ["H", 0.6667, 0.6667, 0.2545], ["H", 0.6667, 0.1667, 0.2545], ["H", 0.8333, 0.5, 0.2545], ["H", 0.0, 0.8333, 0.2545], ["H", 1.0, 0.3333, 0.2545], ["O", 0.1857, 0.8363, 0.9635], ["O", 0.4476, 0.4433, 0.9592], ["B", 0.9159, 0.2833, 0.8447], ["O", 0.4168, 0.2306, 0.6312], ["O", 0.0037, 0.166, 0.734], ["O", 0.6018, 0.7758, 0.8619], ["B", 0.612, 0.9935, 0.7228], ["O", 0.6446, 0.8945, 0.8183], ["O", 0.0439, 0.9929, 0.8147], ["B", 0.8167, 0.6105, 0.9347], ["O", 0.9376, 0.7089, 0.9204], ["O", 0.2446, 0.2687, 0.7081], ["B", 0.4859, 0.1553, 0.6436], ["O", 0.2874, 0.8171, 0.9227], ["O", 0.5776, 0.2421, 0.9675], ["O", 0.5023, 0.4205, 0.7757], ["O", 0.128, 0.5349, 0.7785], ["B", 0.0221, 0.5175, 0.7953], ["O", 0.1266, 0.816, 0.8884], ["O", 0.8655, 0.6813, 0.6297], ["O", 0.9889, 0.1826, 0.6752], ["B", 0.0337, 0.1497, 0.7612], ["O", 0.0265, 0.0265, 0.9603], ["O", 0.0784, 0.4881, 0.6761], ["In", 0.4304, 0.6779, 0.7258], ["B", 0.1048, 0.1437, 0.8975], ["O", 0.6104, 0.872, 0.7211], ["B", 0.3598, 0.8087, 0.7743], ["O", 0.2157, 0.5016, 0.7339], ["B", 0.9683, 0.4496, 0.6572], ["O", 0.8151, 0.3138, 0.8342], ["O", 0.2894, 0.8476, 0.7926], ["O", 0.0578, 0.5962, 0.7348], ["In", 0.3393, 0.2971, 0.7472], ["O", 0.8695, 0.1996, 0.963], ["B", 0.8123, 0.8801, 0.6454], ["B", 0.3203, 0.4301, 0.9479], ["O", 0.6802, 0.8156, 0.63], ["B", 0.592, 0.9376, 0.7976], ["In", 0.5665, 0.0155, 0.9003], ["O", 0.2939, 0.1133, 0.68], ["O", 0.6944, 0.6419, 0.7662], ["B", 0.609, 0.8876, 0.8466], ["O", 0.4016, 0.1532, 0.7401], ["O", 0.1614, 0.0933, 0.9174], ["O", 0.5011, 0.0104, 0.7303], ["O", 0.0176, 0.1865, 0.9082], ["O", 0.6169, 0.2196, 0.9053], ["B", 0.5814, 0.6489, 0.8522], ["B", 0.7589, 0.2427, 0.7239], ["B", 0.7122, 0.3228, 0.6526], ["In", 0.784, 0.3894, 0.8874], ["O", 0.4004, 0.3557, 0.6711], ["O", 0.029, 0.5854, 0.8191], ["O", 0.341, 0.6924, 0.6305], ["O", 0.9625, 0.5866, 0.8795], ["O", 0.8335, 0.3645, 0.667], ["B", 0.9891, 0.7189, 0.6422], ["B", 0.8129, 0.7639, 0.7595], ["O", 0.4233, 0.6922, 0.963], ["O", 0.8317, 0.5344, 0.7209], ["O", 0.9955, 0.678, 0.6692], ["In", 0.3931, 0.6349, 0.8969], ["O", 0.8682, 0.1683, 0.632], ["O", 0.7804, 0.0744, 0.9063], ["In", 0.1385, 0.2006, 0.8226], ["B", 0.3232, 0.9523, 0.812], ["O", 0.4277, 0.089, 0.8065], ["O", 0.6333, 0.0775, 0.794], ["O", 0.6678, 0.8699, 0.9616], ["O", 0.9356, 0.9569, 0.6318], ["B", 0.5126, 0.1415, 0.7336], ["O", 0.7927, 0.642, 0.9608], ["O", 0.4651, 0.0393, 0.6307], ["O", 0.3595, 0.0045, 0.8922], ["O", 0.1221, 0.2821, 0.633], ["O", 0.597, 0.6154, 0.8263], ["O", 0.3803, 0.6696, 0.684], ["In", 0.9555, 0.7348, 0.7084], ["B", 0.9037, 0.2131, 0.9008], ["B", 0.9237, 0.4947, 0.7278], ["In", 0.4978, 0.6746, 0.6515], ["O", 0.5807, 0.9804, 0.858], ["O", 0.4843, 0.4821, 0.6301], ["B", 0.5649, 0.1466, 0.8006], ["O", 0.846, 0.8166, 0.7327], ["In", 0.0893, 0.347, 0.7053], ["O", 0.9536, 0.4491, 0.9621], ["In", 0.2176, 0.7099, 0.6646], ["O", 0.4409, 0.9474, 0.9603], ["O", 0.2564, 0.9276, 0.8369], ["O", 0.0078, 0.4983, 0.6305], ["O", 0.0777, 0.9463, 0.7007], ["O", 0.6457, 0.2922, 0.8022], ["B", 0.3068, 0.8703, 0.9507], ["O", 0.3469, 0.2669, 0.8323], ["O", 0.6477, 0.2563, 0.7314], ["O", 0.4361, 0.3177, 0.8934], ["O", 0.9125, 0.324, 0.9197], ["O", 0.1981, 0.3651, 0.9629], ["B", 0.4359, 0.3568, 0.6441], ["O", 0.3093, 0.6875, 0.866], ["B", 0.2069, 0.9759, 0.6899], ["O", 0.7915, 0.8553, 0.6735], ["O", 0.4898, 0.5299, 0.7355], ["O", 0.8975, 0.2687, 0.8735], ["B", 0.7913, 0.3438, 0.8076], ["O", 0.2827, 0.1404, 0.9601], ["In", 0.155, 0.7065, 0.8493], ["O", 0.1643, 0.2319, 0.7737], ["B", 0.9921, 0.2081, 0.6458], ["O", 0.3159, 0.4654, 0.9208], ["B", 0.9156, 0.3284, 0.9487], ["O", 0.7074, 0.3766, 0.6274], ["O", 0.7239, 0.493, 0.9201], ["B", 0.5296, 0.4254, 0.8769], ["O", 0.8941, 0.3546, 0.7254], ["O", 0.5234, 0.5496, 0.8748], ["B", 0.3075, 0.2386, 0.6868], ["B", 0.1643, 0.5792, 0.75], ["O", 0.0113, 0.2804, 0.8283], ["O", 0.8832, 0.4154, 0.7874], ["B", 0.9607, 0.9513, 0.7922], ["O", 0.7418, 0.1135, 0.7169], ["B", 0.5689, 0.5378, 0.7585], ["O", 0.9004, 0.8178, 0.7823], ["In", 0.5465, 0.4139, 0.8179], ["O", 0.4952, 0.841, 0.7794], ["O", 0.1371, 0.1407, 0.8701], ["In", 0.5264, 0.3135, 0.9334], ["In", 0.8992, 0.0002, 0.7048], ["B", 0.2559, 0.8797, 0.9016], ["O", 0.2985, 0.7265, 0.7512], ["In", 0.8538, 0.0259, 0.9414], ["B", 0.1595, 0.0901, 0.9466], ["O", 0.2502, 0.8823, 0.6885], ["O", 0.532, 0.8173, 0.9199], ["O", 0.9312, 0.042, 0.7765], ["O", 0.6251, 0.4129, 0.8601], ["In", 0.3193, 0.1265, 0.865], ["B", 0.5328, 0.7947, 0.9486], ["O", 0.1235, 0.7948, 0.63], ["O", 0.5847, 0.2227, 0.6642], ["B", 0.001, 0.6956, 0.8974]]}, "structure_after_r2scan": {"lattice_angstrom": [[9.567, 5.524, 0.0], [-9.567, 5.524, 0.0], [0.0, 0.0, 47.335]], "sites_fractional": [["Ga", 0.9963, 0.4977, 0.5927], ["Ga", 0.1597, 0.8291, 0.5916], ["Ga", 0.9911, 0.993, 0.5945], ["Ga", 0.1553, 0.3263, 0.596], ["Ga", 0.3275, 0.6671, 0.5927], ["Ga", 0.3372, 0.1686, 0.5916], ["Ga", 0.498, 0.4969, 0.5898], ["Ga", 0.6691, 0.8345, 0.592], ["Ga", 0.4967, 0.0039, 0.5937], ["Ga", 0.6727, 0.3369, 0.5904], ["Ga", 0.8354, 0.6664, 0.5916], ["Ga", 0.8359, 0.1672, 0.5943], ["N", 0.1637, 0.6648, 0.5785], ["N", 0.3285, 0.9984, 0.5793], ["N", 0.1648, 0.1628, 0.5817], ["N", 0.3267, 0.4954, 0.5807], ["N", 0.5005, 0.8365, 0.5806], ["N", 0.5017, 0.3328, 0.5778], ["N", 0.6653, 0.6652, 0.5791], ["N", 0.8316, 0.0003, 0.5789], ["N", 0.6676, 0.1649, 0.5798], ["N", 0.8361, 0.503, 0.5773], ["N", 0.9982, 0.8358, 0.578], ["N", 0.9983, 0.3327, 0.5791], ["Ga", 0.1658, 0.6659, 0.5378], ["Ga", 0.3325, 0.9994, 0.5379], ["Ga", 0.1656, 0.166, 0.539], ["Ga", 0.3306, 0.4987, 0.5386], ["Ga", 0.5003, 0.8343, 0.5385], ["Ga", 0.5005, 0.3331, 0.5369], ["Ga", 0.6674, 0.6669, 0.5377], ["Ga", 0.8336, 0.0007, 0.538], ["Ga", 0.6675, 0.1659, 0.5384], ["Ga", 0.8348, 0.501, 0.5371], ["Ga", 0.0, 0.8344, 0.5376], ["Ga", 0.9998, 0.3333, 0.5383], ["N", 0.0, 0.5, 0.5244], ["N", 0.1667, 0.8333, 0.5244], ["N", 0.0, 0.0, 0.5244], ["N", 0.1667, 0.3333, 0.5244], ["N", 0.3333, 0.6667, 0.5244], ["N", 0.3333, 0.1667, 0.5244], ["N", 0.5, 0.5, 0.5244], ["N", 0.6667, 0.8333, 0.5244], ["N", 0.5, 0.0, 0.5244], ["N", 0.6667, 0.3333, 0.5244], ["N", 0.8333, 0.6667, 0.5244], ["N", 0.8333, 0.1667, 0.5244], ["Ga", 0.0, 0.5, 0.483], ["Ga", 0.1667, 0.8333, 0.483], ["Ga", 0.0, 0.0, 0.483], ["Ga", 0.1667, 0.3333, 0.483], ["Ga", 0.3333, 0.6667, 0.483], ["Ga", 0.3333, 0.1667, 0.483], ["Ga", 0.5, 0.5, 0.483], ["Ga", 0.6667, 0.8333, 0.483], ["Ga", 0.5, 0.0, 0.483], ["Ga", 0.6667, 0.3333, 0.483], ["Ga", 0.8333, 0.6667, 0.483], ["Ga", 0.8333, 0.1667, 0.483], ["N", 0.1667, 0.6667, 0.4695], ["N", 0.3333, 1.0, 0.4695], ["N", 0.1667, 0.1667, 0.4695], ["N", 0.3333, 0.5, 0.4695], ["N", 0.5, 0.8333, 0.4695], ["N", 0.5, 0.3333, 0.4695], ["N", 0.6667, 0.6667, 0.4695], ["N", 0.8333, 1.0, 0.4695], ["N", 0.6667, 0.1667, 0.4695], ["N", 0.8333, 0.5, 0.4695], ["N", 0.0, 0.8333, 0.4695], ["N", 1.0, 0.3333, 0.4695], ["Ga", 0.1667, 0.6667, 0.4281], ["Ga", 0.3333, 1.0, 0.4281], ["Ga", 0.1667, 0.1667, 0.4281], ["Ga", 0.3333, 0.5, 0.4281], ["Ga", 0.5, 0.8333, 0.4281], ["Ga", 0.5, 0.3333, 0.4281], ["Ga", 0.6667, 0.6667, 0.4281], ["Ga", 0.8333, 1.0, 0.4281], ["Ga", 0.6667, 0.1667, 0.4281], ["Ga", 0.8333, 0.5, 0.4281], ["Ga", 0.0, 0.8333, 0.4281], ["Ga", 1.0, 0.3333, 0.4281], ["N", 0.0, 0.5, 0.4146], ["N", 0.1667, 0.8333, 0.4146], ["N", 0.0, 0.0, 0.4146], ["N", 0.1667, 0.3333, 0.4146], ["N", 0.3333, 0.6667, 0.4146], ["N", 0.3333, 0.1667, 0.4146], ["N", 0.5, 0.5, 0.4146], ["N", 0.6667, 0.8333, 0.4146], ["N", 0.5, 0.0, 0.4146], ["N", 0.6667, 0.3333, 0.4146], ["N", 0.8333, 0.6667, 0.4146], ["N", 0.8333, 0.1667, 0.4146], ["Ga", 0.0, 0.5, 0.3733], ["Ga", 0.1667, 0.8333, 0.3733], ["Ga", 0.0, 0.0, 0.3733], ["Ga", 0.1667, 0.3333, 0.3733], ["Ga", 0.3333, 0.6667, 0.3733], ["Ga", 0.3333, 0.1667, 0.3733], ["Ga", 0.5, 0.5, 0.3733], ["Ga", 0.6667, 0.8333, 0.3733], ["Ga", 0.5, 0.0, 0.3733], ["Ga", 0.6667, 0.3333, 0.3733], ["Ga", 0.8333, 0.6667, 0.3733], ["Ga", 0.8333, 0.1667, 0.3733], ["N", 0.1667, 0.6667, 0.3597], ["N", 0.3333, 1.0, 0.3597], ["N", 0.1667, 0.1667, 0.3597], ["N", 0.3333, 0.5, 0.3597], ["N", 0.5, 0.8333, 0.3597], ["N", 0.5, 0.3333, 0.3597], ["N", 0.6667, 0.6667, 0.3597], ["N", 0.8333, 1.0, 0.3597], ["N", 0.6667, 0.1667, 0.3597], ["N", 0.8333, 0.5, 0.3597], ["N", 0.0, 0.8333, 0.3597], ["N", 1.0, 0.3333, 0.3597], ["H", 0.3333, 1.0, 0.3382], ["H", 0.1667, 0.1667, 0.3382], ["H", 0.3333, 0.5, 0.3382], ["H", 0.5, 0.8333, 0.3382], ["H", 0.6667, 0.6667, 0.3382], ["H", 0.6667, 0.1667, 0.3382], ["H", 0.8333, 0.5, 0.3382], ["H", 0.0, 0.8333, 0.3382], ["H", 1.0, 0.3333, 0.3382], ["Ga", 0.9967, 0.4939, 0.9995], ["Ga", 0.1702, 0.8335, 0.0013], ["Ga", 0.0084, 0.0027, 0.0017], ["Ga", 0.1723, 0.3378, 0.001], ["Ga", 0.3453, 0.6711, 0.0], ["Ga", 0.3363, 0.1683, 0.9985], ["Ga", 0.4944, 0.4948, 0.9982], ["Ga", 0.6648, 0.8347, 0.0021], ["Ga", 0.4985, 0.0072, 0.9973], ["Ga", 0.6605, 0.3277, 0.0003], ["Ga", 0.829, 0.6616, 0.9988], ["Ga", 0.8389, 0.1724, 0.0027], ["N", 0.1688, 0.6622, 0.012], ["N", 0.335, 0.0039, 0.0137], ["N", 0.1705, 0.1692, 0.014], ["N", 0.3378, 0.5043, 0.0144], ["N", 0.5028, 0.8425, 0.0142], ["N", 0.4969, 0.3348, 0.0142], ["N", 0.6632, 0.6649, 0.0123], ["N", 0.8384, 0.001, 0.0128], ["N", 0.6685, 0.1633, 0.0139], ["N", 0.8306, 0.4971, 0.013], ["N", 0.9985, 0.8297, 0.0126], ["N", 0.0057, 0.3354, 0.0149], ["Ga", 0.1672, 0.6651, 0.0541], ["Ga", 0.3349, 0.0018, 0.0546], ["Ga", 0.1684, 0.1678, 0.0549], ["Ga", 0.3347, 0.5008, 0.0549], ["Ga", 0.4997, 0.8352, 0.0548], ["Ga", 0.4989, 0.3336, 0.0547], ["Ga", 0.6652, 0.665, 0.0542], ["Ga", 0.8341, 0.0003, 0.055], ["Ga", 0.6655, 0.1654, 0.0548], ["Ga", 0.8326, 0.4992, 0.0544], ["Ga", 0.9994, 0.8321, 0.0546], ["Ga", 0.0016, 0.3344, 0.0554], ["N", 0.0, 0.5, 0.0684], ["N", 0.1667, 0.8333, 0.0684], ["N", 0.0, 0.0, 0.0684], ["N", 0.1667, 0.3333, 0.0684], ["N", 0.3333, 0.6667, 0.0684], ["N", 0.3333, 0.1667, 0.0684], ["N", 0.5, 0.5, 0.0684], ["N", 0.6667, 0.8333, 0.0684], ["N", 0.5, 0.0, 0.0684], ["N", 0.6667, 0.3333, 0.0684], ["N", 0.8333, 0.6667, 0.0684], ["N", 0.8333, 0.1667, 0.0684], ["Ga", 0.0, 0.5, 0.1097], ["Ga", 0.1667, 0.8333, 0.1097], ["Ga", 0.0, 0.0, 0.1097], ["Ga", 0.1667, 0.3333, 0.1097], ["Ga", 0.3333, 0.6667, 0.1097], ["Ga", 0.3333, 0.1667, 0.1097], ["Ga", 0.5, 0.5, 0.1097], ["Ga", 0.6667, 0.8333, 0.1097], ["Ga", 0.5, 0.0, 0.1097], ["Ga", 0.6667, 0.3333, 0.1097], ["Ga", 0.8333, 0.6667, 0.1097], ["Ga", 0.8333, 0.1667, 0.1097], ["N", 0.1667, 0.6667, 0.1233], ["N", 0.3333, 1.0, 0.1233], ["N", 0.1667, 0.1667, 0.1233], ["N", 0.3333, 0.5, 0.1233], ["N", 0.5, 0.8333, 0.1233], ["N", 0.5, 0.3333, 0.1233], ["N", 0.6667, 0.6667, 0.1233], ["N", 0.8333, 1.0, 0.1233], ["N", 0.6667, 0.1667, 0.1233], ["N", 0.8333, 0.5, 0.1233], ["N", 0.0, 0.8333, 0.1233], ["N", 1.0, 0.3333, 0.1233], ["Ga", 0.1667, 0.6667, 0.1646], ["Ga", 0.3333, 1.0, 0.1646], ["Ga", 0.1667, 0.1667, 0.1646], ["Ga", 0.3333, 0.5, 0.1646], ["Ga", 0.5, 0.8333, 0.1646], ["Ga", 0.5, 0.3333, 0.1646], ["Ga", 0.6667, 0.6667, 0.1646], ["Ga", 0.8333, 1.0, 0.1646], ["Ga", 0.6667, 0.1667, 0.1646], ["Ga", 0.8333, 0.5, 0.1646], ["Ga", 0.0, 0.8333, 0.1646], ["Ga", 1.0, 0.3333, 0.1646], ["N", 0.0, 0.5, 0.1781], ["N", 0.1667, 0.8333, 0.1781], ["N", 0.0, 0.0, 0.1781], ["N", 0.1667, 0.3333, 0.1781], ["N", 0.3333, 0.6667, 0.1781], ["N", 0.3333, 0.1667, 0.1781], ["N", 0.5, 0.5, 0.1781], ["N", 0.6667, 0.8333, 0.1781], ["N", 0.5, 0.0, 0.1781], ["N", 0.6667, 0.3333, 0.1781], ["N", 0.8333, 0.6667, 0.1781], ["N", 0.8333, 0.1667, 0.1781], ["Ga", 0.0, 0.5, 0.2195], ["Ga", 0.1667, 0.8333, 0.2195], ["Ga", 0.0, 0.0, 0.2195], ["Ga", 0.1667, 0.3333, 0.2195], ["Ga", 0.3333, 0.6667, 0.2195], ["Ga", 0.3333, 0.1667, 0.2195], ["Ga", 0.5, 0.5, 0.2195], ["Ga", 0.6667, 0.8333, 0.2195], ["Ga", 0.5, 0.0, 0.2195], ["Ga", 0.6667, 0.3333, 0.2195], ["Ga", 0.8333, 0.6667, 0.2195], ["Ga", 0.8333, 0.1667, 0.2195], ["N", 0.1667, 0.6667, 0.233], ["N", 0.3333, 1.0, 0.233], ["N", 0.1667, 0.1667, 0.233], ["N", 0.3333, 0.5, 0.233], ["N", 0.5, 0.8333, 0.233], ["N", 0.5, 0.3333, 0.233], ["N", 0.6667, 0.6667, 0.233], ["N", 0.8333, 1.0, 0.233], ["N", 0.6667, 0.1667, 0.233], ["N", 0.8333, 0.5, 0.233], ["N", 0.0, 0.8333, 0.233], ["N", 1.0, 0.3333, 0.233], ["H", 0.3333, 1.0, 0.2545], ["H", 0.1667, 0.1667, 0.2545], ["H", 0.3333, 0.5, 0.2545], ["H", 0.5, 0.8333, 0.2545], ["H", 0.6667, 0.6667, 0.2545], ["H", 0.6667, 0.1667, 0.2545], ["H", 0.8333, 0.5, 0.2545], ["H", 0.0, 0.8333, 0.2545], ["H", 1.0, 0.3333, 0.2545], ["O", 0.1891, 0.8354, 0.9634], ["O", 0.4443, 0.4377, 0.9598], ["B", 0.9225, 0.2901, 0.8459], ["O", 0.417, 0.2306, 0.632], ["O", 0.9971, 0.1718, 0.735], ["O", 0.5927, 0.7628, 0.8643], ["B", 0.6195, 0.0231, 0.722], ["O", 0.6491, 0.8921, 0.8218], ["O", 0.0519, 0.9973, 0.8142], ["B", 0.812, 0.5992, 0.9353], ["O", 0.9363, 0.6944, 0.9214], ["O", 0.2452, 0.2791, 0.7085], ["B", 0.4889, 0.1573, 0.6441], ["O", 0.2855, 0.8057, 0.9228], ["O", 0.572, 0.2346, 0.9685], ["O", 0.5, 0.437, 0.7773], ["O", 0.1414, 0.5361, 0.7803], ["B", 0.0335, 0.5271, 0.7955], ["O", 0.1222, 0.8011, 0.8886], ["O", 0.8655, 0.68, 0.6295], ["O", 0.9801, 0.1823, 0.6763], ["B", 0.0308, 0.1558, 0.762], ["O", 0.026, 0.0222, 0.9607], ["O", 0.083, 0.4933, 0.6765], ["In", 0.4464, 0.696, 0.7257], ["B", 0.1003, 0.1362, 0.8976], ["O", 0.6245, 0.9038, 0.7182], ["B", 0.3882, 0.8171, 0.7767], ["O", 0.2273, 0.5054, 0.7349], ["B", 0.9715, 0.4535, 0.6578], ["O", 0.8287, 0.3321, 0.8356], ["O", 0.3178, 0.8468, 0.7969], ["O", 0.0799, 0.6111, 0.7377], ["In", 0.3386, 0.3186, 0.7479], ["O", 0.8684, 0.1939, 0.9632], ["B", 0.8173, 0.8711, 0.6461], ["B", 0.3183, 0.4261, 0.9481], ["O", 0.6823, 0.8115, 0.6321], ["B", 0.614, 0.949, 0.8005], ["In", 0.5595, 0.0067, 0.9032], ["O", 0.3001, 0.1219, 0.6821], ["O", 0.7043, 0.6521, 0.7688], ["B", 0.6014, 0.8766, 0.8495], ["O", 0.4108, 0.1799, 0.7418], ["O", 0.1566, 0.0853, 0.9174], ["O", 0.5104, 0.0363, 0.7317], ["O", 0.0137, 0.1795, 0.9083], ["O", 0.611, 0.2102, 0.9069], ["B", 0.5816, 0.6398, 0.8541], ["B", 0.7679, 0.2732, 0.7242], ["B", 0.7153, 0.3222, 0.6531], ["In", 0.7765, 0.3784, 0.888], ["O", 0.403, 0.3613, 0.6716], ["O", 0.0361, 0.6062, 0.8171], ["O", 0.3395, 0.6875, 0.6311], ["O", 0.955, 0.5728, 0.8796], ["O", 0.8368, 0.3689, 0.6679], ["B", 0.9905, 0.7174, 0.6416], ["B", 0.8186, 0.7723, 0.759], ["O", 0.422, 0.6861, 0.9637], ["O", 0.8565, 0.5693, 0.7231], ["O", 0.9956, 0.6799, 0.6689], ["In", 0.3899, 0.6295, 0.8972], ["O", 0.8618, 0.1636, 0.6324], ["O", 0.775, 0.0664, 0.9071], ["In", 0.1395, 0.2035, 0.8232], ["B", 0.342, 0.956, 0.8143], ["O", 0.4442, 0.0929, 0.8082], ["O", 0.6581, 0.0902, 0.7993], ["O", 0.6673, 0.8624, 0.9622], ["O", 0.9372, 0.9537, 0.6321], ["B", 0.5207, 0.1686, 0.7348], ["O", 0.7871, 0.6316, 0.9612], ["O", 0.4705, 0.0435, 0.6307], ["O", 0.3511, 0.9971, 0.8939], ["O", 0.1157, 0.2786, 0.6338], ["O", 0.6107, 0.6141, 0.8287], ["O", 0.3891, 0.6813, 0.6847], ["In", 0.9233, 0.7501, 0.7018], ["B", 0.8986, 0.2045, 0.9012], ["B", 0.9458, 0.5253, 0.7294], ["In", 0.4915, 0.6636, 0.6516], ["O", 0.562, 0.9613, 0.8608], ["O", 0.4855, 0.4808, 0.6301], ["B", 0.5823, 0.1544, 0.8031], ["O", 0.8273, 0.823, 0.7322], ["In", 0.0886, 0.3522, 0.7065], ["O", 0.948, 0.4424, 0.9623], ["In", 0.2202, 0.7154, 0.6657], ["O", 0.4436, 0.9443, 0.9594], ["O", 0.267, 0.9322, 0.8381], ["O", 0.0093, 0.4995, 0.6309], ["O", 0.0839, 0.9519, 0.7014], ["O", 0.6574, 0.3006, 0.803], ["B", 0.3083, 0.8647, 0.9504], ["O", 0.347, 0.2648, 0.8328], ["O", 0.6559, 0.2844, 0.7322], ["O", 0.4281, 0.3056, 0.8942], ["O", 0.9085, 0.3174, 0.9198], ["O", 0.1957, 0.3627, 0.9631], ["B", 0.4367, 0.3565, 0.6447], ["O", 0.2915, 0.6543, 0.865], ["B", 0.2109, 0.9807, 0.6908], ["O", 0.8081, 0.8438, 0.6749], ["O", 0.5063, 0.5506, 0.7362], ["O", 0.8878, 0.255, 0.8738], ["B", 0.8039, 0.3561, 0.8086], ["O", 0.2822, 0.1383, 0.9598], ["In", 0.1603, 0.7078, 0.8489], ["O", 0.1615, 0.2385, 0.7741], ["B", 0.9853, 0.205, 0.6467], ["O", 0.3152, 0.4596, 0.9209], ["B", 0.9124, 0.3223, 0.9489], ["O", 0.7113, 0.3702, 0.6273], ["O", 0.7168, 0.4833, 0.9206], ["B", 0.522, 0.412, 0.8775], ["O", 0.9039, 0.3798, 0.726], ["O", 0.5178, 0.5366, 0.8757], ["B", 0.3092, 0.2451, 0.688], ["B", 0.1766, 0.5806, 0.7518], ["O", 0.0219, 0.2933, 0.83], ["O", 0.8952, 0.4212, 0.788], ["B", 0.9708, 0.9576, 0.7913], ["O", 0.7475, 0.1432, 0.716], ["B", 0.5769, 0.5536, 0.7603], ["O", 0.9224, 0.8306, 0.7789], ["In", 0.5461, 0.4104, 0.8185], ["O", 0.5287, 0.864, 0.7794], ["O", 0.1322, 0.1326, 0.8701], ["In", 0.5181, 0.3038, 0.9343], ["In", 0.8681, 0.0061, 0.7065], ["B", 0.2504, 0.8696, 0.9023], ["O", 0.3234, 0.7325, 0.7543], ["In", 0.8516, 0.0184, 0.9417], ["B", 0.1576, 0.085, 0.9466], ["O", 0.2618, 0.8931, 0.6869], ["O", 0.5321, 0.808, 0.9205], ["O", 0.9307, 0.0468, 0.7777], ["O", 0.6164, 0.3967, 0.8609], ["In", 0.316, 0.1206, 0.8656], ["B", 0.5327, 0.7859, 0.9492], ["O", 0.1244, 0.7926, 0.6296], ["O", 0.5871, 0.225, 0.6649], ["B", 0.9959, 0.6801, 0.8978]]}, "definitions": "The barrier for holes is the channel's valence edge less the insulator's, and that for electrons is the insulator's conduction edge less the channel's. By our own rule, the glass's valence edge passes over one filled level for every 20 anions, which in oxides usually puts it 0.2 to 0.7 eV under the highest, and with nitrogen can put it further. Its conduction edge passes over up to as many empty levels that are spread over fewer than ten atoms.", "run_times": ["r²SCAN and HSE06 on the channel's crystal (4 atoms): 11 s on 16 vCPUs (Intel Xeon).", "melt, quench and vibrations of the glass with PET-MAD, 6 runs (125 atoms): 3,829 to 4,090 s each on 4 vCPUs (AMD EPYC).", "r²SCAN relaxation of the glass in the DFT code, 6 runs (125 atoms): 178 to 746 s each on 16 vCPUs (AMD EPYC).", "levels of the glass in the DFT code, once with HSE06 and twice with dielectric-dependent PBE0, 6 runs (125 atoms): 218 to 425 s each on 16 vCPUs (AMD EPYC, Intel Xeon).", "melt and quench of the insulator on the channel with PET-MAD, 10 runs (312 atoms): 775 to 1,679 s each on 16 vCPUs (AMD EPYC, Intel Xeon).", "r²SCAN relaxation of the stack in the DFT code, 10 runs (402 atoms): 440 to 1,027 s each on 16 vCPUs (AMD EPYC, Intel Xeon)."]}